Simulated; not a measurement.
{"formula": "BaCaMgSbP", "space_group": "Cmc2_1", "property": "point defect", "of": {"defect": "K on Ba's site"}, "method": {"name": "HSE06 supercell at one k-point, with the atoms held where r²SCAN+rVV10 left them after a search in PBEsol, and corrected for its size", "program": "VASP 6.6.1, with our DFT code for the band gap and the permittivities, and pydefect 0.10.1 for the correction"}, "notes": ["Charges from +1 to −1 were calculated, in a supercell of 50 atoms whose images lie 11.8 Å apart. There, at one mean-value k-point, away from Γ, VASP relaxed ten defect structures with PBEsol, and then, with r²SCAN+rVV10, the best at each charge that the defect held. A relaxation stops, often at its first step in the second functional, once it is predicted to gain under 4 meV more in the first or 8 meV in the second, and that gain is counted. One that runs out of steps may have up to 50 meV left. The size correction (after Kumagai and Oba) uses a static permittivity of 13.8 to 16.6 by axis.", "Only the nearest neighbours are listed, so longer bonds may be left out.", "A shallow level's depth isn't the hybrid's own, since the model takes its mass and permittivity from the study in r²SCAN.", "The remaining notes are on the crystal's structure and ground state.", "Without spin–orbit coupling, a narrow gap in r²SCAN+rVV10 of a compound of Sb, Te, Hg or Tl can be too wide as well as too narrow."], "caution": "Some of these results are doubtful; see the notes after them.", "structure": {"cell": {"a": 4.514, "b": 17.364, "c": 7.668}, "sites": [["Ba", "4a", 0, 0.2166, 0], ["Ca", "4a", 0, 0.0333, 0.3654], ["Mg", "4a", 0, 0.4073, 0.1951], ["Sb", "4a", 0, 0.4344, 0.5741], ["P", "4a", 0, 0.1574, 0.6087]], "relaxed_in": "r²SCAN+rVV10", "starting_structure": "a calculated one from the Open Quantum Materials Database"}, "values": {"host_band_gap_eV": 1.3, "stable_charges": [0, -1], "transition_levels": [{"charges": "0/-1", "above_valence_band_eV": 0.04, "below_conduction_band_eV": 1.26, "kind": "shallow acceptor"}]}, "ground_state": {"method": "r²SCAN+rVV10", "program": "our DFT code", "energy_above_hull_meV_per_atom": 21, "magnetic_order": "none"}, "notes_on_the_results": {"notes": ["VASP then ran HSE06 on two of the defect's structures and on the perfect cell, with the atoms held. Those are the states that were stable in r²SCAN or might become so, and the hybrid hasn't tested any other charge. The valence-band top is the perfect cell's highest level, moved by r²SCAN's step from its k-point to the true top, and the gap of 1.3 eV is HSE06's by our DFT code. These values leave out spin–orbit coupling, which narrows the ground state's gap by 0.08 eV.", "As the Fermi level rises through the gap, the defect's charge goes from 0 to −1. (0/−1) is shallow: no deeper state of its hole was found, and a hydrogen-like model with a calculated band mass of 0.6 free-electron masses binds it by roughly 0.035 eV. No positive state was found to be stable in the gap.", "Counting from the valence-band top, the study from r²SCAN+rVV10's energies, in the same gap, has (0/−1) shallow, about 0.035 eV from the valence-band top by a hydrogen-like model.", "At a charge of −1, it has 3 P at 3.28 to 3.33 Å, 2 Sb at 3.55 Å and 3 Mg at 3.57 to 3.89 Å, where Ba had 3 P at 3.17 to 3.25 Å, 2 Sb at 3.51 Å and 3 Mg at 3.63 to 3.90 Å.", "In HSE06 some of the charge is in a band at a charge of 0, so that state is left out.", "These further numbers aren't settled. A state at a charge of 0 isn't counted, since some of the charge is in a band. If it is counted, then by HSE06's own states, at 0 and −1, (0/−1) lies 0.09 eV above the valence-band top. The energy of so spread a hole depends on the cell. At its one k-point, the perfect crystal's highest filled level lies 0.15 eV below the valence-band top, and the hole gains up to 0.09 eV by exchange with itself."], "on_the_method": {"known_error": "Only two deep acceptors' levels were checked, which were 0.06 and 0.13 eV deeper than measured."}}, "run_times": {"this_property": ["Our DFT code, r²SCAN single point, 2 runs (10 atoms): 9 s (36 k-points) and 18 s (160 k-points) on 4 vCPUs (AMD EPYC).", "Our DFT code, r²SCAN single point with band energies, 2 runs (10 atoms, 36 k-points): 15 s (bands at 17 k-points) and 26 s (bands at 62 k-points) on 4 vCPUs (AMD EPYC).", "Our DFT code, HSE06 single point with band energies (10 atoms, 48 k-points, bands at 1 k-point): 1.9 min on 16 vCPUs (Intel Xeon).", "Our DFT code, r²SCAN single point with band energies (10 atoms, 80 k-points, bands at 4 k-points): 23 s on 4 vCPUs (Intel Xeon).", "Our DFT code, r²SCAN DFPT Γ-point phonons, permittivity and Born charges with their ground state (10 atoms, 80 k-points, 270-point k-mesh for the density and further k-points of its own for the field's response): 2.5 min on 16 vCPUs (Intel Xeon).", "pydefect, finite-size charge corrections, 10 runs: 1 to 3 s each on 4 vCPUs (AMD EPYC), summing to 21 s.", "Its runs, timed or not, include those on the perfect crystal, and the semilocal search for the defect's structures."]}}